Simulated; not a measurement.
{"formula": "Fr2UCl6", "space_group": "P-3m1", "property": "refractive index and optical absorption", "method": {"name": "r²SCAN+U by independent particles, moved to HSE06's gap, without excitons, local fields, phonons or spin–orbit coupling", "program": "dft", "known_error": "We have no test on magnets, and in our tests on 54 other crystals with direct gaps over 1.2 eV, it missed the refractive index measured below the gap by 3% on average."}, "notes": ["In a magnet one shift for all transitions is crude, and those within an ion's own shell, which colour many such crystals, are missing. With uranium, spin–orbit coupling could lower the edge by anything from almost nothing to about 1.2 eV, and no value from this spectrum is corrected for that. If p, d or f levels of uranium form a band edge, spin–orbit coupling mixes them, which can brighten a weak or forbidden transition, though not one that parity forbids, and can shrink the spread between polarisations. r²SCAN+U misplaces the f levels of uranium, so the transitions from or to them are unreliable.", "Spin–orbit coupling, which is left out, splits a partly filled f shell, and may change the gap and this spectrum markedly.", "The onsets share the error of HSE06's gap. We have no test on such magnets, and in our tests on four magnetic dioxides of actinides HSE06 missed the measured gap by 0.3 eV on average.", "The remaining notes are on the crystal's structure and ground state.", "Nearly all the compounds of Fr from which the hull is built are copies of like elements' compounds, so a missing competing phase is likelier than usual.", "The ground state's moments on uranium are the spins alone, without the orbital moments that spin–orbit coupling brings. The real moments on uranium, and their order, may be quite different, or they may vanish.", "In our tests on UO₂, CeO₂ and CeF₃, the gap in r²SCAN+U was about 1 to 3 eV too narrow (against the measured gaps in Chen and Kaltsoyannis, J. Phys. Chem. C 126, 11426, 2022; Lukens et al., Chemical Science, 2023; and Itoh et al., Journal of Luminescence, 2009).", "With spin–orbit coupling a gap in r²SCAN+U is usually too narrow, so it needn't be nearer the real one than the gap without.", "r²SCAN+U can choose the wrong magnetic order, or give one to a crystal that really has none."], "caution": "Some of these results are doubtful; see the notes after them.", "values": {"refractive_index_at_long_wavelengths": 1.72, "electronic_permittivity": 2.94, "refractive_index_at_589_nm": 1.74, "refractive_index_at_589_nm_by_polarisation": {"across c": 1.75, "along c": 1.73}, "birefringence_at_long_wavelengths": 0.02, "birefringence_at_589_nm": 0.022, "abbe_number": 39, "onset_of_direct_absorption_at_1_per_μm_eV": 4.81, "onset_above_band_gap_eV": 1.6, "onset_of_direct_absorption_at_10_per_μm_eV": 5.38, "direct_absorption_at_589_nm_per_μm": 0, "efficiency_of_an_ideal_solar_cell_0.5_μm_thick_by_direct_absorption_percent": 0.3}, "structure": {"cell": {"a": 7.623, "c": 6.2}, "sites": [["Fr", "2d", "1/3", "2/3", 0.269], ["U", "1a", 0, 0, 0], ["Cl", "6i", 0.1654, 0.8346, 0.7618]], "relaxed_in": "r²SCAN+U (U = 1 eV on uranium)", "starting_structure": "a guess, made by putting other elements into another crystal's structure, with its cell estimated from like compounds, by learned potentials and a fit to DFT's volumes"}, "ground_state": {"method": "r²SCAN+U", "program": "dft", "energy_above_hull_meV_per_atom": 0, "magnetic_order": "ferromagnetic", "kind_of_order_is_decided_in_this_method": false}, "notes_on_the_results": {"notes": ["Every transition is moved up by 1.39 eV, which makes the least direct gap 3.28 eV, as in HSE06. The band gap in HSE06 is 3.20 eV, and without phonons nothing is absorbed between the two.", "The transition across r²SCAN+U's least direct gap, at L, is forbidden or nearly so: its Kane energy 2|p|²/m is under 0.01 eV. No transition at that point up to 3.0 eV higher has a mean Kane energy of 1 eV.", "Direct absorption that is under 1 per μm, but can still matter in a thick piece, begins at the least direct gap of 3.28 eV.", "Some polarisation reaches 1 per μm at 3.35 eV, but from 3.37 to 4.79 eV none does, and only at 4.84 eV do they all. By axis, it is first reached at 3.35 eV across c and 4.84 eV along c. In between, the strongest absorption falls back to 0.00 per μm, at 4.20 eV.", "Up to 10 eV, the mean ε₂, smoothed by 0.1 eV, has peaks of 0.43 at 5.0 eV, 1.4 at 5.8 eV, 1.4 at 6.8 eV and 3.9 at 8.1 eV.", "A weaker band lies below the main absorption, and the onset at 1 per μm may be either's.", "The remaining notes are on the crystal's structure and ground state.", "The magnetic order is undecided, since the lowest states are too close to rank with confidence.", "The gap depends on the order: in r²SCAN+U and on the same k-points, another state, with opposed spins and no net moment, has a gap that is 0.05 eV wider."]}, "run_times": {"this_property": ["HSE06 single point with band energies, 2 runs (9 atoms, 36 k-points, bands at 2 k-points, spin-polarised): 1.8 to 2.0 min each on 32 vCPUs (Intel Xeon).", "PBEsol+U single point, 2 runs (9 atoms, 9 k-points, spin-polarised): 7 to 15 s each on 4 vCPUs (Intel Xeon).", "PBEsol+U search for the lowest filling of the orbitals (9 atoms, 9 k-points, spin-polarised, light settings): 30 s on 4 vCPUs (Intel Xeon).", "r²SCAN+U single point with independent-particle optics, 2 runs (9 atoms, 144 k-points, spin-polarised): 86 s (1 k-point for the optics, 31 empty bands) and 17 min (66 empty bands, k·p interpolation between the k-points) on 4 vCPUs (Intel Xeon).", "Together these used 3.4 vCPU-hours."]}}